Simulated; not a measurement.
{"series": "Ions by the loss of Cl from RuClₙ, in the gas", "what_changes": "the number of Cl ligands, n", "about": "These values are gathered from the members' own records, and the series may have further members that aren't given here. A pair of members is compared in the methods that have both. The methods disagree on it if two put it in opposite orders, each by more than any stated margin, and it's otherwise too close to tell if one is within that margin. Signs are counted likewise. A percentage is null where the mean size is within the margin. Agreement between methods doesn't show that they're right.", "quantities": [{"quantity": "the threshold at 0 K of dissociative attachment, with the electron on what is lost, in eV", "methods_and_checks": ["A threshold is the least energy that an electron has to bring for the parts at rest, with no barrier or resonance calculated, and a negative one means that the step gives out energy. Single points in PySCF, in a triple-zeta basis with diffuse functions (quadruple zeta for CCSD(T)), on ωB97X-D3(BJ) structures, with a shared spin–orbit shift and, unless the value is vertical, zero-point energy. A member may never have been made. Each ion has the lowest form that any start reached. Other isomers weren't searched for, and may lie lower. Thresholds of attachment aren't checked against measurements."], "members": [{"member": "e⁻ + RuCl → Ru + Cl⁻", "note": "The spin–orbit shift, which is only rough for a transition metal's ions, is 0.16 eV for this value. One determinant may give only part of the spin–orbit lowering of the free Ru, so thresholds that produce it may be too high.", "ωB97M-V": 0.36, "PBE0-D3(BJ)": 0.17, "r²SCAN-D4": 0.19, "B2GP-PLYP-D3(BJ)": 0.16, "CCSD(T)": 0.12}, {"member": "e⁻ + RuCl2 → RuCl + Cl⁻", "ωB97M-V": 0.23, "PBE0-D3(BJ)": 0.48, "r²SCAN-D4": 0.65, "B2GP-PLYP-D3(BJ)": 0.41, "CCSD(T)": 0.53}, {"member": "e⁻ + RuCl3 → RuCl2 + Cl⁻", "ωB97M-V": -1.29, "PBE0-D3(BJ)": -1.08, "r²SCAN-D4": -0.78, "B2GP-PLYP-D3(BJ)": -1.09, "CCSD(T)": -1.19}, {"member": "e⁻ + RuCl4 → RuCl3 + Cl⁻", "note": "The methods disagree on the spin of RuCl4: the quintet is lower in r²SCAN-D4, by up to 0.03 eV. The relaxed RuCl4 is taken as the singlet in every method.", "ωB97M-V": -1.19, "PBE0-D3(BJ)": -1.08, "r²SCAN-D4": -0.96, "B2GP-PLYP-D3(BJ)": -0.89, "CCSD(T)": -1.13}], "agreement": {"margin": 0.05, "all methods": {"on_each_member's_sign": {"agree": 4, "disagree": 0}, "on_each_pair's_order": {"agree": 4, "disagree": 2}}, "PBE0-D3(BJ) against ωB97M-V": {"on_each_member's_sign": {"agree": 4, "disagree": 0}, "on_each_pair's_order": {"agree": 4, "disagree": 1, "too_close_to_tell": 1}, "mean_difference": 0.095, "mean_absolute_difference_as_percent_of_the_mean_size": 24.8, "mean_absolute_difference_in_changes_between_members_as_percent_of_their_mean_size": 22.3}, "r²SCAN-D4 against ωB97M-V": {"on_each_member's_sign": {"agree": 4, "disagree": 0}, "on_each_pair's_order": {"agree": 4, "disagree": 2}, "mean_difference": 0.247, "mean_absolute_difference_as_percent_of_the_mean_size": 43.3, "mean_absolute_difference_in_changes_between_members_as_percent_of_their_mean_size": 35.0}, "B2GP-PLYP-D3(BJ) against ωB97M-V": {"on_each_member's_sign": {"agree": 4, "disagree": 0}, "on_each_pair's_order": {"agree": 5, "disagree": 1}, "mean_difference": 0.12, "mean_absolute_difference_as_percent_of_the_mean_size": 28.7, "mean_absolute_difference_in_changes_between_members_as_percent_of_their_mean_size": 23.9}, "CCSD(T) against ωB97M-V": {"on_each_member's_sign": {"agree": 4, "disagree": 0}, "on_each_pair's_order": {"agree": 5, "disagree": 1}, "mean_difference": 0.055, "mean_absolute_difference_as_percent_of_the_mean_size": 22.8, "mean_absolute_difference_in_changes_between_members_as_percent_of_their_mean_size": 26.1}}}, {"quantity": "the threshold at 0 K of dissociative ionisation, in eV", "methods_and_checks": ["A threshold is the least energy that an electron has to bring for the parts at rest, with no barrier or resonance calculated, and a negative one means that the step gives out energy. Single points in PySCF, in a triple-zeta basis with diffuse functions (quadruple zeta for CCSD(T)), on ωB97X-D3(BJ) structures, with a shared spin–orbit shift and, unless the value is vertical, zero-point energy. A member may never have been made. Each ion has the lowest form that any start reached. Other isomers weren't searched for, and may lie lower. The check that follows covers only the members that are marked as within it. On 16 measured thresholds of dissociative ionisation (of halomethanes, three hydrides and three carbonyls), ωB97M-V is off by a mean of 0.25 eV (2.1%), which passes the limit of 3% that was set beforehand, as do its trends."], "members": [{"member": "e⁻ + RuCl → Ru⁺ + Cl + 2 e⁻", "note": "One determinant may give only part of the spin–orbit lowering of the free Ru⁺, so thresholds that produce it may be too high.", "ωB97M-V": 10.82, "PBE0-D3(BJ)": 11.0, "r²SCAN-D4": 11.27, "B2GP-PLYP-D3(BJ)": 10.82, "CCSD(T)": 10.85}, {"member": "e⁻ + RuCl2 → RuCl⁺ + Cl + 2 e⁻", "ωB97M-V": 12.11, "PBE0-D3(BJ)": 12.15, "r²SCAN-D4": 12.27, "B2GP-PLYP-D3(BJ)": 12.09, "CCSD(T)": 12.17}, {"member": "e⁻ + RuCl3 → RuCl2⁺ + Cl + 2 e⁻", "ωB97M-V": 12.07, "PBE0-D3(BJ)": 12.09, "r²SCAN-D4": 12.22, "B2GP-PLYP-D3(BJ)": 12.06, "CCSD(T)": 12.11}, {"member": "e⁻ + RuCl4 → RuCl3⁺ + Cl + 2 e⁻", "note": "The methods disagree on the spin of RuCl4: the quintet is lower in r²SCAN-D4, by up to 0.03 eV. The relaxed RuCl4 is taken as the singlet in every method.", "ωB97M-V": 12.09, "PBE0-D3(BJ)": 11.92, "r²SCAN-D4": 11.86, "B2GP-PLYP-D3(BJ)": 11.91, "CCSD(T)": 11.91}], "agreement": {"margin": 0.05, "all methods": {"on_each_member's_sign": {"agree": 4, "disagree": 0}, "on_each_pair's_order": {"agree": 3, "disagree": 0, "too_close_to_tell": 3}}, "PBE0-D3(BJ) against ωB97M-V": {"on_each_member's_sign": {"agree": 4, "disagree": 0}, "on_each_pair's_order": {"agree": 3, "disagree": 0, "too_close_to_tell": 3}, "mean_difference": 0.0175, "mean_absolute_difference_as_percent_of_the_mean_size": 0.9, "mean_absolute_difference_in_changes_between_members_as_percent_of_their_mean_size": 27.5}, "r²SCAN-D4 against ωB97M-V": {"on_each_member's_sign": {"agree": 4, "disagree": 0}, "on_each_pair's_order": {"agree": 3, "disagree": 0, "too_close_to_tell": 3}, "mean_difference": 0.132, "mean_absolute_difference_as_percent_of_the_mean_size": 2.1, "mean_absolute_difference_in_changes_between_members_as_percent_of_their_mean_size": 52.7}, "B2GP-PLYP-D3(BJ) against ωB97M-V": {"on_each_member's_sign": {"agree": 4, "disagree": 0}, "on_each_pair's_order": {"agree": 3, "disagree": 0, "too_close_to_tell": 3}, "mean_difference": -0.0525, "mean_absolute_difference_as_percent_of_the_mean_size": 0.4, "mean_absolute_difference_in_changes_between_members_as_percent_of_their_mean_size": 14.1}, "CCSD(T) against ωB97M-V": {"on_each_member's_sign": {"agree": 4, "disagree": 0}, "on_each_pair's_order": {"agree": 3, "disagree": 0, "too_close_to_tell": 3}, "mean_difference": -0.0125, "mean_absolute_difference_as_percent_of_the_mean_size": 0.7, "mean_absolute_difference_in_changes_between_members_as_percent_of_their_mean_size": 18.8}}}, {"quantity": "the threshold at 0 K of dissociative attachment, with the electron on what remains, in eV", "methods_and_checks": ["A threshold is the least energy that an electron has to bring for the parts at rest, with no barrier or resonance calculated, and a negative one means that the step gives out energy. Single points in PySCF, in a triple-zeta basis with diffuse functions (quadruple zeta for CCSD(T)), on ωB97X-D3(BJ) structures, with a shared spin–orbit shift and, unless the value is vertical, zero-point energy. A member may never have been made. Each ion has the lowest form that any start reached. Other isomers weren't searched for, and may lie lower. Thresholds of attachment aren't checked against measurements."], "members": [{"member": "e⁻ + RuCl → Ru⁻ + Cl", "note": "ωB97M-V is 0.39 eV from CCSD(T) for this value, so the main value is unsure. The spin–orbit shift, which is only rough for a transition metal's ions, is 0.11 eV for this value. Its own record has more doubts.", "ωB97M-V": 3.0, "PBE0-D3(BJ)": 2.92, "r²SCAN-D4": 2.92, "B2GP-PLYP-D3(BJ)": 2.81, "CCSD(T)": 2.61}, {"member": "e⁻ + RuCl2 → RuCl⁻ + Cl", "ωB97M-V": 2.57, "PBE0-D3(BJ)": 2.67, "r²SCAN-D4": 2.71, "B2GP-PLYP-D3(BJ)": 2.52, "CCSD(T)": 2.48}, {"member": "e⁻ + RuCl3 → RuCl2⁻ + Cl", "ωB97M-V": -0.45, "PBE0-D3(BJ)": -0.03, "r²SCAN-D4": 0.32, "B2GP-PLYP-D3(BJ)": -0.26, "CCSD(T)": -0.32}, {"member": "e⁻ + RuCl4 → RuCl3⁻ + Cl", "note": "The methods disagree on the spin of RuCl4: the quintet is lower in r²SCAN-D4, by up to 0.03 eV. The relaxed RuCl4 is taken as the singlet in every method. CCSD(T) is unsure, since its triples move it by 0.84 eV for this value.", "ωB97M-V": -1.47, "PBE0-D3(BJ)": -1.15, "r²SCAN-D4": -0.76, "B2GP-PLYP-D3(BJ)": -1.04, "CCSD(T)": -1.42}], "agreement": {"margin": 0.05, "all methods": {"on_each_member's_sign": {"agree": 3, "disagree": 1}, "on_each_pair's_order": {"agree": 6, "disagree": 0}}, "PBE0-D3(BJ) against ωB97M-V": {"on_each_member's_sign": {"agree": 3, "disagree": 0, "too_close_to_tell": 1}, "on_each_pair's_order": {"agree": 6, "disagree": 0}, "mean_difference": 0.19, "mean_absolute_difference_as_percent_of_the_mean_size": 12.3, "mean_absolute_difference_in_changes_between_members_as_percent_of_their_mean_size": 10.5}, "r²SCAN-D4 against ωB97M-V": {"on_each_member's_sign": {"agree": 3, "disagree": 1}, "on_each_pair's_order": {"agree": 6, "disagree": 0}, "mean_difference": 0.385, "mean_absolute_difference_as_percent_of_the_mean_size": 22.7, "mean_absolute_difference_in_changes_between_members_as_percent_of_their_mean_size": 19.0}, "B2GP-PLYP-D3(BJ) against ωB97M-V": {"on_each_member's_sign": {"agree": 4, "disagree": 0}, "on_each_pair's_order": {"agree": 6, "disagree": 0}, "mean_difference": 0.095, "mean_absolute_difference_as_percent_of_the_mean_size": 11.5, "mean_absolute_difference_in_changes_between_members_as_percent_of_their_mean_size": 12.8}, "CCSD(T) against ωB97M-V": {"on_each_member's_sign": {"agree": 4, "disagree": 0}, "on_each_pair's_order": {"agree": 6, "disagree": 0}, "mean_difference": -0.075, "mean_absolute_difference_as_percent_of_the_mean_size": 8.8, "mean_absolute_difference_in_changes_between_members_as_percent_of_their_mean_size": 10.3}}}]}